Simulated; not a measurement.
{"conductor": "Al3Sc (L12)", "boundary": "Σ11 (113)[1-10] symmetric tilt boundary", "disorientation_deg": 50.5, "guest": "F as an interstitial", "series": ["The resistance that guests add to the Σ11 (113)[1-10] symmetric tilt boundary of Al3Sc (L12)", "The resistance that F adds to conductors' grain boundaries"], "method": "Landauer transmission at zero bias between two semi-infinite perfect crystals, from plane-wave PAW DFT in our DFT code, in r²SCAN, PBEsol and LAK (the meta-GGA of Lebeda, Aschebrock and Kümmel), all on one structure. The junction's potential comes from a slab of 157 atoms, with about 15 Å or more of each crystal, k-points that span 38 Å or more, a Gaussian smearing of 0.1 eV and no search for lower electronic states. Each crystal's potential comes from a bulk run of its own. The plane waves fade out smoothly around 570 eV in r²SCAN, 510 eV in PBEsol and 570 eV in LAK. The conductance per area, G, is averaged over the electrons' energies at 300 K, with the atoms at rest, and is summed over 671 inequivalent k-points in r²SCAN, which the program refined. With G₁ and G₂ the perfect crystals' ballistic conductances, the specific resistance is 1/G − (1/G₁ + 1/G₂)/2, a formula that takes the arriving electrons' directions to be randomised. 1 fΩ m² is 10⁻¹⁵ Ω m². Those sizes and methods are of the cell with 1.81 guests per nm². The clean boundary has the same cutoffs, in its own repeat.", "structure_found_by": "The clean boundary is flat, ordered and at 0 K. 1,468 trials on interatomic potentials, ranked by the learned potential PET-MAD, proposed its forms, at the crystal's own composition. r²SCAN relaxed the best in a periodic bicrystal, whose boundaries are about 14 Å apart, and this is the lowest that ended soundly, or the simplest that ties with it. It was then set between two perfect crystals at r²SCAN's lattice, which were held at the offset of that bicrystal's grains, and r²SCAN relaxed the 19 Å between them again, in a slab with about 7 Å or more of each. At 0.9 guests per nm², a learned potential proposed the guest's sites, r²SCAN relaxed 6 of them, and the lowest sound one was taken. Each denser cell starts from that site in a smaller repeat, with no new search, so it needn't be the lowest form at its coverage, and whether it would form wasn't calculated. Every cell was relaxed as a bicrystal with guests at one of its two boundaries, whose grains could part and slide, and then between perfect crystals as the clean one was. The guests are an ordered array, and not a random one. The dilute guest had no moment over 0.1 μB, so no cell has spin.", "tests": "On 15 ordered grain boundaries in 11 conductors, 25 Å of each crystal in the slab changed the resistance by at most 0.5%. Relaxing a region about 10 Å thicker around each of those boundaries changed its resistance by at most 2%. As a second code, SIESTA with TBtrans repeated 200 of our smaller ordered boundaries in PBEsol, on the same structures and by the same formula. Of those, 95 had a guest, and 183 were drawn at random. It gave no result on 2 more. Our DFT code's whole resistance differed from SIESTA's by a median 1.3%, and by at most 20%. In seven null tests, in which the guest was the host's own atom in a shaken supercell, the resistance came within 1.5% of the clean boundary's, and our margin for a real change is twice that. Without the refined run, what the guests add in the main method moved by a median 0.2% of the clean boundary's resistance, and by at most 3%, in 51 cells of 19 cases. A null test at copper's coherent twin was then 3.6% off, so without that run the margin is 7% at a boundary that reflects under a tenth.", "lab_check": "We found no usable measurement of what a known amount of an impurity adds to a boundary's resistance. On elemental metals' clean boundaries this method missed its lab check, as in earlier studies, since real polycrystals resisted up to several times as much.", "the_dilute_site": {"about": "In r²SCAN, PBEsol and RPBE, on r²SCAN's structures, scaled to each method's lattice, at a fixed length and at 0 K. A negative energy favours the boundary over the guest's lowest such site in the bulk. In 20 tests, twice the area moved such an energy by about 0.04 eV on average (3 to 6% of the mean size), and by 0.2 eV at most. The lab check above isn't of these energies.", "sort": "an added atom", "distance_from_the_boundary's_plane_A": 0.0, "segregation_energy_eV": {"r²SCAN": -1.33, "PBEsol": -1.17, "RPBE": -1.18}}, "by_coverage": [{"guests_per_nm2": 0.9, "guests'_spacing_along_their_rows_and_between_those_A": [10.0, 11.1], "doubts": ["Some of these results are doubtful; see the notes after them."], "results": {"r²SCAN": {"specific_resistance_fOhm_m2": 1.57, "conductance_per_fOhm_m2": 0.3016, "perfect_crystal's_ballistic_conductance_per_fOhm_m2": 0.572, "percent_of_channels_reflected": 47.2, "program's_estimate_of_the_k_sum's_error_in_the_conductance_percent": 0.7}, "PBEsol": {"specific_resistance_fOhm_m2": 1.56, "conductance_per_fOhm_m2": 0.3033, "perfect_crystal's_ballistic_conductance_per_fOhm_m2": 0.574, "percent_of_channels_reflected": 47.2, "program's_estimate_of_the_k_sum's_error_in_the_conductance_percent": 0.7}, "LAK": {"specific_resistance_fOhm_m2": 1.6, "conductance_per_fOhm_m2": 0.2984, "perfect_crystal's_ballistic_conductance_per_fOhm_m2": 0.57, "percent_of_channels_reflected": 47.7, "program's_estimate_of_the_k_sum's_error_in_the_conductance_percent": 0.7}}, "clean_boundary's_specific_resistance_fOhm_m2": {"r²SCAN": 1.74, "PBEsol": 1.71, "LAK": 1.78}, "added_resistance_fOhm_m2": {"r²SCAN": -0.17, "PBEsol": -0.16, "LAK": -0.18}, "added_as_percent_of_the_clean": {"r²SCAN": -10, "PBEsol": -9, "LAK": -10}, "agreement": "All 3 methods with a value have it lower the resistance, by 9% to 10%.", "in_r²SCAN": {"guest's_neighbours_within_1.25_times_its_shortest_bonds_A": {"Al": [1.8], "Sc": [2.05, 2.05]}, "widening_over_the_clean_boundary_A": 0.08, "grains'_slide_from_the_start_A": 0.0, "largest_change_in_a_distance_under_3.5_A_from_the_start_A": 0.02, "guest's_Bader_charge_e": -0.98}, "notes_on_the_results": {"doubts": ["In r²SCAN and PBEsol and LAK this cell or the clean one lacks the second, refined self-consistent run, so their difference is less sure."]}}, {"guests_per_nm2": 1.81, "guests'_spacing_along_their_rows_and_between_those_A": [5.8, 9.6], "doubts": ["Some of these results are doubtful; see the notes after them."], "results": {"r²SCAN": {"specific_resistance_fOhm_m2": 1.47, "conductance_per_fOhm_m2": 0.3106, "perfect_crystal's_ballistic_conductance_per_fOhm_m2": 0.573, "percent_of_channels_reflected": 45.8, "program's_estimate_of_the_k_sum's_error_in_the_conductance_percent": 0.7}, "PBEsol": {"specific_resistance_fOhm_m2": 1.47, "conductance_per_fOhm_m2": 0.3116, "perfect_crystal's_ballistic_conductance_per_fOhm_m2": 0.576, "percent_of_channels_reflected": 45.9, "program's_estimate_of_the_k_sum's_error_in_the_conductance_percent": 0.7}, "LAK": {"specific_resistance_fOhm_m2": 1.51, "conductance_per_fOhm_m2": 0.3067, "perfect_crystal's_ballistic_conductance_per_fOhm_m2": 0.571, "percent_of_channels_reflected": 46.3, "program's_estimate_of_the_k_sum's_error_in_the_conductance_percent": 0.7}}, "clean_boundary's_specific_resistance_fOhm_m2": {"r²SCAN": 1.74, "PBEsol": 1.71, "LAK": 1.78}, "added_resistance_fOhm_m2": {"r²SCAN": -0.26, "PBEsol": -0.24, "LAK": -0.27}, "added_as_percent_of_the_clean": {"r²SCAN": -15, "PBEsol": -14, "LAK": -15}, "agreement": "All 3 methods with a value have it lower the resistance, by 14% to 15%.", "in_r²SCAN": {"guest's_neighbours_within_1.25_times_its_shortest_bonds_A": {"Al": [1.8], "Sc": [2.06, 2.06]}, "widening_over_the_clean_boundary_A": 0.17, "grains'_slide_from_the_start_A": 0.01, "largest_change_in_a_distance_under_3.5_A_from_the_start_A": 0.11, "guest's_Bader_charge_e": -0.98}, "notes_on_the_results": {"doubts": ["In r²SCAN and PBEsol and LAK this cell or the clean one lacks the second, refined self-consistent run, so their difference is less sure."]}}], "the_boundary": {"about": "In r²SCAN, for the clean boundary in the periodic bicrystal. A bond joins unlike atoms within 3.61 Å. An atom is disturbed if its neighbours lie, as a root mean square, over a tenth of the shortest bond from their places in either grain.", "lattice_constants_A": [4.087, 4.087, 4.087], "energy_J_m2": 0.538, "excess_volume_A3_per_A2": 0.29, "repeat's_area_A2": 55.4, "the_boundary's_plane_is": "a mirror", "disturbed_atoms_per_nm2": 21.7, "net_bonds_missing_per_nm2": 7.2, "shortest_distances_A": {"bicrystal": {"Al–Al": 2.71, "Al–Sc": 2.82, "Sc–Sc": 2.94}, "bulk": {"Al–Al": 2.89, "Al–Sc": 2.89, "Sc–Sc": 4.09}}}, "structure_at_1.81_guests_per_nm2": {"guest's_place_among_the_atoms_between_counted_from_0": 28, "repeat_in_the_plane_A": [[5.7793, 0.0, 0.0], [2.8897, 9.584, 0.0]], "lower_crystal": {"fills_the_heights_below_A": 4.457, "vectors_A": [[5.7793, 0.0, 0.0], [2.8897, 9.584, 0.0], [2.8897, 2.6138, 1.2322]], "atoms_A": [["Sc", 4.335, 5.663, 5.073], ["Al", 2.89, 6.099, 7.538], ["Al", 5.78, 6.099, 7.538], ["Al", 4.335, 8.277, 6.305]]}, "atoms_between_A": [["Al", 2.891, 0.865, 5.074], ["Al", 5.778, 0.865, 5.074], ["Al", 7.225, 5.66, 5.085], ["Sc", 4.335, 5.657, 5.079], ["Al", 5.78, 3.483, 6.316], ["Al", 2.89, 3.483, 6.316], ["Al", 4.335, 8.264, 6.312], ["Sc", 7.225, 8.269, 6.311], ["Al", 4.335, 1.301, 7.533], ["Sc", 1.445, 1.297, 7.528], ["Al", 5.775, 6.093, 7.554], ["Al", 2.895, 6.093, 7.554], ["Al", 2.894, 8.697, 8.781], ["Al", 5.776, 8.697, 8.781], ["Sc", 4.335, 3.912, 8.805], ["Al", 1.445, 3.909, 8.812], ["Al", 5.8, 1.726, 9.978], ["Al", 2.871, 1.726, 9.977], ["Sc", 7.225, 6.528, 10.02], ["Al", 4.335, 6.529, 10.051], ["Al", 7.225, 9.089, 11.261], ["Sc", 4.335, 9.178, 11.273], ["Al", 2.882, 4.39, 11.309], ["Al", 5.788, 4.39, 11.309], ["Sc", 4.335, 2.071, 12.341], ["Al", 1.445, 2.213, 12.519], ["Al", 2.882, 7.032, 12.524], ["Al", 5.788, 7.032, 12.524], ["F", 4.334, 3.397, 13.923], ["Al", 0.037, 0.026, 13.924], ["Sc", 7.225, 4.842, 13.924], ["Al", 2.854, 0.026, 13.924], ["Al", 4.335, 5.2, 13.925], ["Al", 5.789, 7.033, 15.323], ["Al", 2.882, 7.033, 15.323], ["Al", 1.445, 2.213, 15.328], ["Sc", 4.335, 2.072, 15.506], ["Al", 5.789, 4.39, 16.538], ["Al", 2.881, 4.39, 16.539], ["Sc", 4.335, 9.178, 16.574], ["Al", 7.225, 9.09, 16.586], ["Al", 4.335, 6.53, 17.796], ["Sc", 7.225, 6.529, 17.828], ["Al", 5.8, 1.727, 17.87], ["Al", 2.871, 1.726, 17.87], ["Al", 1.446, 3.91, 19.035], ["Sc", 4.335, 3.912, 19.042], ["Al", 2.894, 8.698, 19.066], ["Al", 5.776, 8.697, 19.066], ["Al", 5.775, 6.094, 20.293], ["Al", 2.895, 6.094, 20.293], ["Sc", 1.446, 1.297, 20.319], ["Al", 4.335, 1.301, 20.314], ["Al", 5.78, 3.484, 21.531], ["Al", 2.89, 3.484, 21.531], ["Al", 4.335, 8.264, 21.535], ["Sc", 7.225, 8.27, 21.537], ["Al", 2.892, 0.866, 22.773], ["Al", 5.779, 0.866, 22.773], ["Al", 7.225, 5.66, 22.763], ["Sc", 4.335, 5.658, 22.768]], "upper_crystal": {"fills_the_heights_above_A": 23.39, "vectors_A": [[-5.7793, 0.0, 0.0], [-2.8897, -9.584, 0.0], [-2.8897, -2.6138, 1.2322]], "atoms_A": [["Sc", 4.335, 3.921, 19.078], ["Al", 5.78, 3.485, 21.542], ["Al", 2.89, 3.485, 21.542], ["Al", 4.335, 1.307, 20.31]]}}, "run_times": ["r²SCAN relaxation between two leads, in our DFT code (108 atoms): 16 s on one H200.", "r²SCAN relaxation of a bicrystal and its third vector, in our DFT code, 4 runs (88 to 177 atoms): 30 to 250 s each on 32 vCPUs (AMD EPYC 9755, Intel Xeon).", "r²SCAN relaxation between two leads, in our DFT code, 2 runs (109 to 217 atoms): 111 to 724 s each on 32 vCPUs (AMD EPYC, AMD EPYC 9755).", "r²SCAN transmission in our DFT code (313 atoms): 614 s on one H100.", "PBEsol transmission in our DFT code (313 atoms): 496 s on one H100.", "LAK transmission in our DFT code (313 atoms): 638 s on one H100.", "r²SCAN transmission in our DFT code, 2 runs (156 to 157 atoms): 1,754 to 3,954 s each on 32 vCPUs (AMD EPYC, AMD EPYC 9755).", "PBEsol transmission in our DFT code, 2 runs (156 to 157 atoms): 1,662 to 2,065 s each on 32 vCPUs (AMD EPYC, Intel Xeon).", "LAK transmission in our DFT code, 2 runs (156 to 157 atoms): 2,196 to 3,201 s each on 32 vCPUs (AMD EPYC 9755, Intel Xeon)."]}